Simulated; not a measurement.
{"formula": "Sr2PaScAs4", "space_group": "P2/m", "property": "effective masses", "method": {"name": "r²SCAN+rVV10 without spin–orbit coupling or phonons, as the bare bands' conductivity masses, averaged over each edge's carriers at 300 K", "program": "The DFT code and BoltzTraP2 26.3.1", "known_error": "We have no test on f bands, whose masses depend strongly on the functional."}, "notes": ["A carrier's mass is the harmonic mean over directions.", "The distance to the next band is the least at one k-point, among the states within 0.1 eV of the edge.", "In reality an actinide's 5f bands are much changed by spin–orbit coupling and by correlation, which are left out, so the figures for any edge that is made of them are only a rough guide.", "Coordinates of k are in the reciprocal axes of the conventional cell.", "The remaining notes are on the crystal's structure and ground state.", "Few compounds of Pa have been made, so a missing competing phase is likelier than usual."], "caution": "Some of these results are doubtful; see the notes after them.", "structure": {"cell": {"a": 7.135, "b": 4.2, "c": 7.441, "beta": 108.83}, "sites": [["Sr", "1a", 0, 0, 0], ["Sr", "1e", 0.5, 0.5, 0], ["Pa", "1f", 0, 0.5, 0.5], ["Sc", "1g", 0.5, 0, 0.5], ["As", "2m", 0.2411, 0, 0.7156], ["As", "2n", 0.2625, 0.5, 0.2875]], "relaxed_in": "r²SCAN+rVV10", "starting_structure": "a calculated one from the Alexandria database"}, "values": {"electron_mass_mₑ": 0.45, "electron_masses_by_direction_mₑ": {"at 3° from [101]": 0.3, "along b": 0.37, "at 6° from [10−1]": 1.6}, "electron_density_of_states_mass_mₑ": 0.58, "effective_density_of_conduction_states_at_300_K_per_cm3": 1.1e+19, "conduction_bottom_at": "Γ", "distance_to_the_next_conduction_band_eV": 0.0, "hole_mass_mₑ": 0.56, "hole_masses_by_direction_mₑ": {"at 7° from [101]": 0.27, "along b": 0.68, "at 4° from [10−1]": 5.9}, "hole_density_of_states_mass_mₑ": 1.3, "effective_density_of_valence_states_at_300_K_per_cm3": 3.7e+19, "valence_top_at": "zone-boundary point k = (0.5, 0, −0.5)", "distance_to_the_next_valence_band_eV": 0.0}, "ground_state": {"method": "r²SCAN+rVV10", "program": "dft", "energy_above_hull_meV_per_atom": 32, "magnetic_order": "none"}, "notes_on_the_results": {"notes": ["HSE06 puts the valence top at Γ, so the holes' masses may differ from these.", "With spin–orbit coupling the valence top is at Γ, so the holes' masses may differ from these.", "The remaining notes are on the crystal's structure and ground state.", "At its size, the gap in r²SCAN+rVV10 is typically 20 to 40% too narrow, by our tests, and can be under half the real one."]}, "run_times": {"this_property": ["r²SCAN+rVV10 single point with band energies, 5 runs (8 atoms, 120 k-points): from 11 s (bands at 255 k-points) to 16 s (bands at 280 k-points) on 16 vCPUs (Intel Xeon), summing to 65 s.", "BoltzTraP2, band interpolation and Boltzmann transport (8 atoms, 5 bands, 585 irreducible k-points): 5 s on 4 vCPUs (AMD EPYC).", "Together these used 18 vCPU-minutes."]}}